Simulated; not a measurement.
{"formula": "CuAuAl2Te4", "space_group": "I-4", "property": "large polarons", "method": {"name": "r²SCAN+rVV10, by Fröhlich's model and Feynman's solution of it, from the band masses, the Born charges and the vibrations at Γ, with the response to a field in r²SCAN", "program": "dft", "known_error": "In our tests on six simple semiconductors and halides, the electrons' coupling lay within 20% of the value that follows from measurements in five (listed by Devreese, arXiv:cond-mat/0004497) and was half of it in CuCl (whose measured phonon we took from memory), and holes, edges of d or f bands and compounds of Pb, Bi or Po weren't tested."}, "notes": ["Spin–orbit coupling is left out. Where an edge is made of the levels of Au or Te, other than s levels, it can change that carrier's mass severalfold, and the other values change with the mass.", "Masses are in electron masses, at the polar phonons' energy from each band edge, and α is the Fröhlich coupling. The model leaves out short-range forces, which can trap a carrier whatever its α.", "The remaining notes are on the crystal's structure and ground state.", "r²SCAN+rVV10 puts Cu's and Ag's filled d levels too high, so such a compound's gap is typically 0.6 to 1.1 eV too narrow, and can close.", "With spin–orbit coupling a gap in r²SCAN+rVV10 is usually too narrow, so it needn't be nearer the real one than the gap without."], "caution": "Some of these results are doubtful; see the notes after them.", "values": {"electron_frohlich_coupling": 0.151, "electron_polaron_binding_meV": 4.0, "electron_polaron_mass_m_e": 0.12, "hole_frohlich_coupling": 0.309, "hole_polaron_binding_meV": 8.0, "hole_polaron_mass_m_e": 0.53, "mean_longitudinal_polar_phonon_meV": 26}, "structure": {"cell": {"a": 6.12, "c": 12.072}, "sites": [["Cu", "2a", 0, 0, 0], ["Au", "2c", 0, 0.5, 0.25], ["Al", "2b", 0, 0, 0.5], ["Al", "2d", 0, 0.5, 0.75], ["Te", "8g", 0.2388, 0.2521, 0.88]], "relaxed_in": "r²SCAN+rVV10", "starting_structure": "a calculated one from the Open Quantum Materials Database"}, "ground_state": {"method": "r²SCAN+rVV10", "program": "dft", "energy_above_hull_meV_per_atom": 24, "magnetic_order": "none"}, "notes_on_the_results": {"notes": ["ε∞ is 9.37 and ε₀ is 11.3, and 1/ε∞ − 1/ε₀, as a mean over directions, is 0.0183. The longitudinal polar modes that screen most lie between 10 and 41 meV. One mean stands for them only roughly.", "Electrons, at Γ: the conductivity mass is 0.12, and α uses ⟨√m⟩² = 0.11. Summed over the polar modes, α is 0.15, and with a mean phonon of 26 meV the length √(ħ/2mω) is 35.5 Å. The polaron is bound by 4.0 meV, and its mass is 0.12.", "Holes, at Γ: the conductivity mass is 0.50, and α uses ⟨√m⟩² = 0.48. Summed over the polar modes, α is 0.31, and with a mean phonon of 26 meV the length √(ħ/2mω) is 17.6 Å. The polaron is bound by 8.0 meV, and its mass is 0.53. By direction and band, the masses run from about 0.14 to 0.77 or more, so one mass stands for them only roughly.", "Each band within 0.12 eV of an edge is calculated out to 0.4 Å⁻¹ from it, and interpolated smoothly between the calculated directions. The conductivity mass is from the carriers' mean squared speed in those bands, by Boltzmann's weights. Their kT is set to two fifths of the phonons' energy, so that a parabolic band's current would be carried at that energy.", "For the coupling and the range of masses, a band is taken as a parabola in each direction, which understates α and the polaron's mass where it flattens further out. Where it doesn't reach the phonons' energy, the parabola is fitted where it comes nearest to that, and is rough. In the coupling, a split-off band counts by its Boltzmann factor at 300 K, or is left out if it's over 0.04 eV away and flat in some direction. A polaron's mass is the conductivity mass times the factor that Feynman's whole solution gives for the ellipsoid that best fits its band.", "With so narrow a calculated gap, ε∞ and a light band's mass can be far off, and the polarons' values with them."]}, "run_times": {"this_property": ["r²SCAN+rVV10 finite-difference Γ-point phonons with their ground state (8 atoms, 5×5×5 k-mesh): 55 s on 16 vCPUs (AMD EPYC).", "r²SCAN DFPT permittivity and Born charges with their ground state (8 atoms, 5×5×5 k-mesh, 7×7×7 k-mesh for the density and further k-points of its own for the field's response): 60 s on 16 vCPUs (AMD EPYC).", "r²SCAN+rVV10 single point with band energies (8 atoms, 4×4×4 k-mesh, bands at 49 k-points): 24 s on 4 vCPUs (Intel Xeon).", "r²SCAN+rVV10 single point with band energies (8 atoms, 4×4×4 k-mesh, bands at 169 k-points): 25 s on 4 vCPUs (Intel Xeon).", "Together these used 34 vCPU-minutes."]}}